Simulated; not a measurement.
{"formula": "C10H18CaO5", "space_group": "P-1", "property": "orbital make-up of the electronic states", "method": {"name": "r²SCAN+rVV10, with Löwdin's projections of the states", "program": "our DFT code", "known_error": "In our tests on 61 crystals, our DFT code and VASP agreed within 0.05 eV on a centre and 1 point on a share nine times in ten, but another choice of orbitals often changes a share by 10 to 60% of itself, and typically moves a centre by 0.1 eV, or by 0.3 for an early metal's d and 0.7 for a metal's p."}, "notes": ["Our DFT code projects the states on free atoms' orbitals, made orthogonal by Löwdin's method, and our own script averages over energy, so counts and shares are approximate.", "A shell's centre is the mean energy of the middle 80% of its filled states, over all its element's atoms, and its marks are the means around their 10% and 90% points. Its count includes its share of the bonds, so a formally empty shell has one too.", "What a shell has below the lowest energy that is counted, as in the 2s bands of N, O and F, is left out, so its count can be short.", "Energies are from the valence-band top, and states are counted down to −12 eV. A shell may have gaps between its marks, so its centre is a mean and needn't be a level. Weight in a distant band can pull a mark far out, and the centre too.", "The shares of the highest filled and the lowest empty state are means over any states that are degenerate with them. Those within 0.3 eV can differ, since a flatter band nearby can outweigh that state.", "The rest of the states lies in shells that aren't named, such as most elements' outer s, or in no orbital, as between the atoms. Most metals' empty p shells aren't projected on, so their neighbours' counts and shares take in part of that weight.", "The empty d shell of Ca is projected on for the shares, and not for the counts.", "The d shell of Ca is wide enough to take in part of the neighbours' states, so its weight in the filled states can be too high.", "The remaining notes are on the crystal's structure and ground state.", "The gap in r²SCAN+rVV10 is typically 20 to 30% too narrow, by our tests."], "caution": "The crystal's structure or ground state is in some doubt; see the notes after the results.", "values": {"filled_shells": {"H 1s": {"electrons_per_atom": 0.7, "centre_eV": -4.13, "lower_mark_eV": -8.9, "upper_mark_eV": -1.5}, "C 2p": {"electrons_per_atom": 2.8, "centre_eV": -3.88, "lower_mark_eV": -7.6, "upper_mark_eV": -1.4}, "O 2p": {"electrons_per_atom": 4.8, "centre_eV": -2.57, "lower_mark_eV": -6.5, "upper_mark_eV": -0.2}}, "shares_within_0.3_eV_of_the_valence_band_top_percent": {"O 2p": 82, "C 2p": 13, "H 1s": 1, "Ca 3d": 1, "the rest": 3}, "shares_within_0.3_eV_of_the_conduction_band_bottom_percent": {"C 2p": 44, "O 2p": 22, "H 1s": 15, "Ca 3d": 7, "the rest": 12}, "shares_of_the_highest_filled_state_percent": {"O 2p": 82, "C 2p": 12, "H 1s": 2, "Ca 3d": 1, "the rest": 3}, "shares_of_the_lowest_empty_state_percent": {"C 2p": 40, "H 1s": 18, "O 2p": 18, "Ca 3d": 15, "the rest": 9}}, "structure": {"cell": {"a": 5.872, "b": 6.712, "c": 15.573, "alpha": 71.84, "beta": 85.34, "gamma": 81.05}, "sites": [["Ca", "2i", 0.0998, 0.2734, 0.4488], ["H", "2i", -0.0437, 0.858, 0.2069], ["H", "2i", 0.0324, 0.759, 0.8929], ["H", "2i", -0.0077, 0.8116, 0.049], ["H", "2i", 0.0743, 0.7113, 0.7356], ["H", "2i", 0.2036, 0.5154, 0.9378], ["H", "2i", 0.1394, 0.618, 0.2493], ["H", "2i", 0.166, 0.569, 0.0937], ["H", "2i", 0.2379, 0.4653, 0.7813], ["H", "2i", 0.2368, 1.0496, 0.2554], ["H", "2i", 0.3165, 0.9425, 0.9411], ["H", "2i", 0.3617, 0.8879, 0.7862], ["H", "2i", 0.2743, 0.9981, 0.0963], ["H", "2i", 0.4206, 0.8096, 0.2929], ["H", "2i", 0.3688, 0.374, 0.5691], ["H", "2i", 0.5297, 0.643, 0.8305], ["H", "2i", 0.4885, 0.699, 0.9856], ["H", "2i", 0.4511, 0.7565, 0.1393], ["H", "2i", 0.4681, 0.7042, 0.5014], ["C", "2i", 0.1226, 0.8265, 0.3753], ["C", "2i", 0.2116, 0.6851, 0.9064], ["C", "2i", 0.1375, 0.7883, 0.218], ["C", "2i", 0.172, 0.7388, 0.062], ["C", "2i", 0.2511, 0.6345, 0.7513], ["C", "2i", 0.2391, 0.8785, 0.2827], ["C", "2i", 0.309, 0.7728, 0.9726], ["C", "2i", 0.3515, 0.7189, 0.8176], ["C", "2i", 0.2704, 0.8278, 0.1275], ["C", "2i", 0.3881, 0.6575, 0.6628], ["O", "2i", 0.0906, 0.6378, 0.4158], ["O", "2i", 0.0587, 0.9705, 0.4121], ["O", "2i", 0.2865, 0.6279, 0.5988], ["O", "2i", 0.4053, 0.2572, 0.5434], ["O", "2i", 0.4103, 0.3017, 0.3436]], "relaxed_in": "r²SCAN+rVV10", "starting_structure": "a measured one from the Crystallography Open Database"}, "ground_state": {"method": "r²SCAN+rVV10", "program": "our DFT code", "energy_above_hull_meV_per_atom": 56, "magnetic_order": "none"}, "notes_on_the_results": {"notes": ["The remaining notes are on the crystal's structure and ground state.", "The crystal's relaxation moved far from the starting structure.", "Its volume ends 7% smaller than in the measured structure from which it began."]}, "run_times": {"this_property": ["Our DFT code, r²SCAN+rVV10 single point with density of states, 2 runs (68 atoms, 60 k-points, 360-point k-mesh for the density of states): 2.3 to 2.4 min each on 16 vCPUs (AMD EPYC).", "Of these, the runs added for the analysis of the shells (methods run: r²SCAN+rVV10) used 37 vCPU-minutes.", "Of these, the runs added for the analysis of the band edges (methods run: r²SCAN+rVV10) used 38 vCPU-minutes.", "A calculation may also rest on runs that weren't added for it."]}}